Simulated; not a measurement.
{"formula": "V3O5F", "space_group": "Pc", "property": "effective masses", "method": {"name": "r²SCAN+U without spin–orbit coupling or phonons, as the bare bands' conductivity masses, averaged over each edge's carriers at 300 K", "program": "The DFT code and BoltzTraP2 26.3.1"}, "notes": ["A carrier's mass is the harmonic mean over directions.", "The distance to the next band is the least at one k-point, among the states within 0.1 eV of the edge.", "A density-of-states mass is that of one band with both spins which would hold as many carriers.", "The moments are held in their order, which a real crystal may have lost at 300 K. Another order, even of nearly the same energy, can halve or double a heavy mass.", "These masses can depend strongly on the U, and with the same U two codes differed by a quarter in one of our tests. Real carriers in such a crystal may hop as small polarons, which are left out.", "Coordinates of k are in the reciprocal axes of the conventional cell.", "The remaining notes are on the crystal's structure and ground state.", "In our tests on oxides, the gap in r²SCAN with a U missed measured ones by 0.5 eV on average, and was about as often too wide as too narrow.", "r²SCAN+U can choose the wrong magnetic order, or give one to a crystal that really has none."], "caution": "Some of these results are doubtful; see the notes after them.", "values": {"electron_mass_mₑ": 4.0, "electron_masses_by_direction_mₑ": {"at 25° from [101]": 3.5, "at 20° from [10−1]": 4.3, "along b": 4.3}, "electron_density_of_states_mass_mₑ": 5.8, "effective_density_of_conduction_states_at_300_K_per_cm3": 3.5e+20, "conduction_bottom_at": "near k = (0.14, 0.22, −0.28)", "distance_to_the_next_conduction_band_of_its_spin_eV": 0.0, "distance_to_the_conduction_bottom_of_the_other_spin_eV": 1.04, "hole_mass_mₑ": 14, "hole_masses_by_direction_mₑ": {"at 16° from the normal to the bc plane": 11, "along b": 16, "at 16° from c": 17}, "hole_density_of_states_mass_mₑ": 12, "effective_density_of_valence_states_at_300_K_per_cm3": 9.8e+20, "valence_top_at": "zone-boundary point k = (0.5, 0, 0)", "distance_to_the_next_valence_band_of_its_spin_eV": 0.0, "distance_to_the_valence_top_of_the_other_spin_eV": 1.61}, "structure": {"cell": {"a": 4.497, "b": 4.499, "c": 10.104, "beta": 116.05}, "sites": [["V", "2a", 0, 0.2136, 0], ["V", "2a", 0.2883, 0.2563, 0.3237], ["V", "2a", 0.6469, 0.2429, 0.6813], ["O", "2a", 0.2666, 0.0602, 0.4999], ["O", "2a", 0.3225, 0.4492, 0.1597], ["O", "2a", 0.6016, 0.058, 0.8364], ["O", "2a", 0.9147, 0.0395, 0.1591], ["O", "2a", 0.9889, 0.4463, 0.8376], ["F", "2a", 0.6668, 0.4608, 0.5023]], "relaxed_in": "r²SCAN+U (U = 1 eV on V)", "starting_structure": "a calculated one from the Materials Project"}, "ground_state": {"method": "r²SCAN+U", "program": "dft", "energy_above_hull_meV_per_atom": 0, "magnetic_order": "ferromagnetic"}, "notes_on_the_results": {"notes": ["HSE06 puts the valence top near k = (0.2, 0.2, −0.5), so the holes' masses may differ from these.", "The gap of these bands, 0.56 eV, is well under HSE06's, 1.69, but HSE06 can overstate the gaps of such compounds, so either may be the nearer.", "The real crystal may be a metal, without these band edges.", "A check of the slopes at some points suggests that the interpolation makes the holes about 11% too heavy."], "on_the_method": {"known_error": "We have no test on magnets or on bands as narrow as its electrons' and holes', whose masses depend strongly on the functional and the U, and whose real carriers often hop as small polarons."}}, "run_times": {"this_property": ["r²SCAN+U single point with band energies, 6 runs (18 atoms, 196 k-points, spin-polarised): from 18 s (bands at 1 k-point) to 78 s (bands at 320 k-points) on 16 vCPUs (AMD EPYC), summing to 5.2 min.", "BoltzTraP2, band interpolation and Boltzmann transport (18 atoms, 8 bands, 607 irreducible k-points): 9 s on 4 vCPUs (Intel Xeon).", "Together these used 84 vCPU-minutes."]}}